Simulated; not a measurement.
{"compound": "Nb(C5Me5)(C7H7)", "formula": "C17H22Nb", "g_per_mol": 319.3, "ligands_with_charges_guessed_from_their_bond_lengths": {"C5Me5": "Cc1c(C)c(C)[c-](C)c1C, bound by 5 C in the start", "C7H7": "C1=CC=C[CH-]C=C1, bound by 7 C in the start"}, "crystal": "This packing is hypothetical. The start is the measured structure of Ta(C5Me5)(C7H7) (at 193 K, Wontae Noh and Gregory S. Girolami, 2008, doi:10.1021/ic7015963; COD 4304128), with its Ta replaced by Nb. A real crystal of the compound, if there is one, may pack or join in another way, which would probably make it less volatile. Some of its sites were disordered, and only one of each was kept. As it's used here, it's in Pnma and is made of molecules, with 4 C17H22Nb in a primitive cell.", "method": "Plane-wave PAW DFT in VASP 6.6.1, at 520 eV, without spin–orbit coupling. rev-vdW-DF2 relaxed the crystal, with its cell and in its starting symmetry unless a mode at Γ proved clearly unstable, and the free molecule. r²SCAN-D4, r²SCAN+rVV10 and, in all but the dearest crystals, PBE0-D4 are single points on those structures. The compound is taken to stay this crystal and to evaporate whole: melting, other crystal forms, the loss of a ligand and decomposition weren't calculated, so a value doesn't show that it can be sublimed. Each molecule is in a cube that keeps it over 9 Å from its images, with a dipole correction. The crystal's k-mesh is 2×2×2 for its energies, in a primitive cell of 10.4×11.3×12.1 Å, and repeats over at least 10.5 Å for its relaxation. PBE0's exact exchange is cut off at 7 Å in both phases. No larger or smaller molecule was tried in the vapour. Its vibrations weren't calculated, so it has no vapour pressure, and the crystal's stability is untested.", "known_errors": ["In a check against measurements, rev-vdW-DF2 met our marks for enthalpies and temperatures, but missed our mark for changes between like compounds. They're mostly halides, carbonyls, cyclopentadienyls and β-diketonates, with no amide or alkoxide. Some vibrations, single points and gases' shapes were redone after its first scores.", "On 69 measured crystals the enthalpy's mean error was 13% in rev-vdW-DF2, 13% in r²SCAN-D4, 19% in r²SCAN+rVV10 and 11% in PBE0-D4, with biases of +8%, +3%, +17% and +3%. Part of that is the measurements', as two of one compound differ by 13% on average, in the 39 that have several. In rev-vdW-DF2 the change between 92 like pairs was off by 14 kJ/mol (81% of its mean size), with the right sign in 40 of the 53 changes of 10 kJ/mol or more.", "On 29, the kelvins at which a measured pressure is reached were off by 8%, 12%, 8% and 12%, in that order of methods, and the pressures by a mean 1.0, 1.6, 1.0 and 1.7 powers of ten. For the 16 metal-organics, hypothetical packings included, log10 of the calculated pressure over the measured one averaged +1.2, +1.9, +0.1 and +2.4, and 9 M(acac)3's entropies of sublimation were 12 to 20% too high, which r²SCAN+rVV10's high enthalpies offset.", "Hypothetical packings were off by 24% in 25 enthalpies and 15% in 6 temperatures, in rev-vdW-DF2. The worst temperature, ZrBr4's, was off by -44%.", "A second DFT program, our DFT code, repeated 44 early crystals' static energies on the same structures. It differed by a mean 1.5% in r²SCAN+rVV10, but was always lower in rev-vdW-DF2: by 4 to 7% for compounds with carbon, and by up to 18% for halides.", "In small crystals, 680 eV (six tested) or finer grids (five) moved the static energies by 0.6% at most. Another 3 Å on the least vacuum and the mesh's least repeat (eleven) moved them by up to 0.3%, or 2% in SbI3. A larger cell for the vibrations moved six crystals' entropies by up to 1.6%, and their lowest optical modes by up to 7%, but in 39 whose first cell had forces of over 0.04 eV/Å it moved the entropy by up to 6%, and in 17 of those a low mode by 10 to 58%. ", "For a random 30 early molecules of over 35 atoms, a longer search of the gas's shapes, from another seed, gained at most 0.6 kJ/mol (0.3% of the static energy). "], "spin": {"net_unpaired_electrons": "1", "about": "The lowest that was found in r²SCAN, for the molecule in its starting shape. It's held in both phases, with the crystal's molecules parallel.", "others_in_kJ_per_mol_above_it": {"3": 266}}, "sublimation": [{"change": "Nb(C5Me5)(C7H7), crystal → Nb(C5Me5)(C7H7), gas", "static_energy_kJ_per_mol": {"rev-vdW-DF2": 112.6, "r²SCAN-D4": 99.8, "r²SCAN+rVV10": 118.7, "PBE0-D4": 94.0, "range": "24.7 kJ/mol, 23% of their mean size"}, "enthalpy_at_298_K_kJ_per_mol_guessed_as_2RT_less": {"rev-vdW-DF2": 107.7, "r²SCAN-D4": 94.8, "r²SCAN+rVV10": 113.7, "PBE0-D4": 89.1, "range": "24.6 kJ/mol, 24% of their mean size"}}], "parts_of_the_first_static_energy_kJ_per_mol": {"parting_the_rigid_molecules_in_rev-vdW-DF2": 115.1, "their_relaxing_in_the_gas_in_rev-vdW-DF2": -2.5, "the_D4_term_of_r²SCAN-D4": 64.7, "the_D4_term_of_PBE0-D4": 104.3}, "in_rev-vdW-DF2": {"mean_bonds_Å": {"relaxed_crystal": {"Nb–C": 2.35}, "gas": {"Nb–C": 2.348}}, "crystal": {"density_g_per_cm3": 1.499, "short_contacts_between_molecules_Å": {"C···H": 2.78, "H···H": 2.25, "C···C": 3.52}, "space_group": "Pnma", "hall_symbol": "-P 2ac 2n", "cell_Å_and_degrees": [10.372, 12.069, 11.3, 90.0, 90.0, 90.0], "fractional_sites": "Nb 0.1495 0.2500 0.4902; C 0.4770 0.2500 0.4548; C 0.3481 0.0356 0.5726; C 0.1439 0.1188 0.7657; C 0.1645 0.1910 0.2968; C 0.0791 0.1175 0.3570; C 0.9733 0.1437 0.4328; C 0.9261 0.2500 0.4668; C 0.3715 0.2500 0.5454; C 0.3133 0.1537 0.5980; C 0.2200 0.1906 0.6831; H 0.4725 0.3233 0.3970; H 0.5735 0.2500 0.4969; H 0.4263 0.0063 0.6311; H 0.2657 0.9795 0.5863; H 0.3813 0.0253 0.4808; H 0.1290 0.0350 0.7296; H 0.0484 0.1547 0.7847; H 0.1944 0.1096 0.8515; H 0.2474 0.1524 0.2530; H 0.1052 0.0296 0.3529; H 0.9297 0.0731 0.4785; H 0.8509 0.2500 0.5350"}, "gas": {"Nb(C5Me5)(C7H7)": {"search": "The learned potential OrbMol-v2 relaxed 16 shaken starts, with any groups turned, and no other isomer tried. DFT relaxed the shape that it has in the crystal's start, and the potential's lowest. They ended within 0.3 kJ/mol. One ring was then turned halfway to its next atom and it was relaxed again, which gained under 0.3 kJ/mol, if anything.", "ligand_atoms_at_bonding_distance": "Nb has 12 C", "dipole_D_in_r²SCAN": 2.79, "structure_Å": "Nb -0.036 0.428 -0.059; C 1.498 -1.270 2.547; C 2.791 -1.557 -0.360; C -1.668 -1.573 2.255; C 0.422 -2.042 -2.450; C -2.333 -2.052 -0.834; C 1.182 2.275 0.622; C -0.047 2.270 1.343; C 1.393 2.100 -0.776; C -1.369 2.090 0.843; C 0.426 1.881 -1.799; C -1.788 1.873 -0.500; C -0.990 1.781 -1.677; C 0.744 -1.415 1.259; C 1.324 -1.544 -0.047; C -0.679 -1.552 1.128; C 0.260 -1.762 -0.985; C -0.977 -1.766 -0.259; H 0.911 -0.729 3.303; H 2.442 -0.723 2.405; H 1.751 -2.259 2.971; H 3.204 -2.579 -0.284; H 2.991 -1.197 -1.380; H 3.359 -0.921 0.335; H -1.797 -2.598 2.649; H -2.658 -1.218 1.934; H -1.343 -0.938 3.092; H 1.312 -1.545 -2.863; H -0.449 -1.697 -3.028; H 0.533 -3.126 -2.636; H -3.130 -1.562 -0.257; H -2.414 -1.705 -1.875; H -2.543 -3.137 -0.832; H 2.088 2.308 1.235; H 0.046 2.300 2.433; H 2.437 2.017 -1.089; H -2.151 2.000 1.602; H 0.831 1.652 -2.789; H -2.849 1.639 -0.631; H -1.522 1.486 -2.586"}}}, "run_times": ["r²SCAN single point on a molecule, to choose its spin, in VASP, 2 runs (40 atoms): 136 to 294 s each on 16 vCPUs (AMD EPYC).", "rev-vdW-DF2 relaxation of a crystal and its cell in VASP (160 atoms): 3,241 s on 16 vCPUs (AMD EPYC).", "single points on a crystal, up to r²SCAN+rVV10, in VASP (160 atoms): 1,073 s on 16 vCPUs (AMD EPYC).", "single points on a crystal, up to PBE0, in VASP (160 atoms): 8,422 s on 32 vCPUs (AMD EPYC).", "rev-vdW-DF2 single point on a molecule in its crystal's shape, in VASP (40 atoms): 498 s on 16 vCPUs (AMD EPYC).", "a search of a molecule's shapes, with the learned potential OrbMol-v2 (40 atoms): 120 s on 8 vCPUs (AMD EPYC).", "rev-vdW-DF2 relaxation of a molecule in VASP, 3 runs (40 atoms): 484 to 1,710 s each on 16 vCPUs (AMD EPYC).", "single points on a molecule, up to r²SCAN+rVV10, in VASP (40 atoms): 636 s on 16 vCPUs (AMD EPYC).", "single points on a molecule, up to PBE0, in VASP (40 atoms): 612 s on 16 vCPUs (AMD EPYC)."]}